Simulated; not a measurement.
{"film": "amorphous In–Ga–Zn oxide (In:Ga:Zn = 2:2:1)", "defect": "one Cl in place of an O", "series": "Cl atoms in place of O in amorphous In–Ga–Zn oxide (In:Ga:Zn = 2:2:1), from site to site", "method": "Plane-wave PAW DFT in our DFT code, at the one k-point (¼, ¼, ¼) and at the film's own fixed lattice. r²SCAN found the structures, with the middle of a smooth cutoff at 330 eV in the searches and then at 540 eV. HSE06, DD-PBE0 and HISS are single points at those structures, at 510 eV. DD-PBE0 has 1/ε∞ = 0.278 of exact exchange, by the film's calculated ε∞, and HISS is a double range-separated hybrid. An even number of electrons was relaxed without spin, and then tested for a lower magnetic state in r²SCAN, but not in the hybrids. \"HSE06, relaxed\" is no single point, but has each structure converged again in HSE06. At each charge DFT relaxed starting structures about the site. Where a first round of those gave a form of the wanted sort, with an even number of electrons, a learned potential proposed more. The lowest form of that sort was taken, which needn't be the lowest in the cell. Where hops were searched, it then settled, step by step, into any lower minimum that it reaches with its charge kept, either over less than 0.2 eV or, if that minimum is no hop away, by a way no higher than its lowest hop. The film wasn't annealed about it. At +1 it's the ion Cl⁻ at the chosen O's site, or within 2.5 Å of it. At −1, r²SCAN searched for a form that traps two further electrons on metals, of which one lies within 4.2 Å of that site or of the ion. Where there is none, or the level (+1/−1) lies over the conduction edge, it's a shallow donor as far as this search shows, and any such trap is at most metastable. Its starts had the ion at or beside its site, so that form and level are for an ion that has had no time to diffuse away. Parting into a neutral vacancy and a distant ion is often lower, and is estimated apart, where both were calculated. That adds the vacancy's formation energy to that of the added ion that is its cell's lowest in r²SCAN, with no interaction or barrier. Charge 0 wasn't searched, since all three traps of one electron that we tested gave it to the band in a larger cell. A formation energy has the Fermi level at the same method's conduction edge, counts Cl from ½Cl₂ and O from ½O₂ at rest, and has Kumagai and Oba's correction for a charge's images. A level (q/q′) is the Fermi level at which those charges' lowest forms tie. Unless they say otherwise, levels are counted from the same method's conduction edge in the perfect cell, with its atoms at rest, so a positive one is in the band. The valence edge is that cell's highest filled level, and a level under it means that the holes would rather be in the band. Two charges' forms may lie at different places, and what is calculated from both then includes the energy of that move. The edges are from a 2×2×2 mesh through Γ. Electrons that spread over more than a quarter of the atoms are the band's, and give no value. Atoms' charges and spins, lengths and harmonic wavenumbers are r²SCAN's, the last with all but the defect's own atoms held. A free energy adds the ideal gases, those atoms' modes and an O₂'s spin states, less the chosen O's three modes for each O of the film that those atoms include or replace, and no other change in the film's vibrations or edges. To see whether the glass itself had relaxed, each of r²SCAN's forms was undone and relaxed, which can miss a gain. A form one hop away wasn't, and may include one. It's the end of a hop that was recorded, and others may end lower. In, Ga and Zn count as bonded to O, F or N within 2.65, 2.35 and 2.5 Å, and to Cl within 0.35 more. Two anions are bonded within 2.1 Å, or 2.3 with Cl. A metal's count of O leaves out an added O₂. Its bond to O is broken or made if it passes that length by 0.15 Å on both sides. Coordinates are in Å from the middle of the defect's anions, or from the O that has most of a lone hole, as are a form's distances to the chosen site and to other forms. The film's change leaves out any atom that is added or taken out, with its bonds.", "film's_making": "The film is modelled by 8 cubic, periodic and stoichiometric cells of 168 atoms, with no surface and no hydrogen of their own. A learned potential cooled each from a melt, at 10 K/ps from 1,900 to 700 K, at no pressure. r²SCAN relaxed the cells to zero pressure, though a cube keeps a shear stress of about 1 GPa, and aged them: it put a vacancy (neutral, and +2) or a proton at each O, or a hydride beside each metal atom, relaxed, undid that and relaxed again, and kept any form that was over 0.04 eV lower with no O–O or metal–metal bond. A wider search can still find lower ones. A sputtered or ALD film isn't made so, and its structure may differ.", "known_errors": "At 30 sites of ten such defects in three compositions, r²SCAN's search was repeated with up to twice the starts and other random shakes. Of their 55 forms, 51 kept their energy within 0.05 eV. The other four differed by 0.3 to 0.5 eV (20 to 35% of r²SCAN's mean gap), two each way, so a search can miss a lower form. The two that fell were among the five traps beside F or Cl, so the level (+1/−1) may well be too high, there by 0.15 eV. In cells four times as large, relaxed again in r²SCAN at the lower cutoff and with no new search, 55 formation energies moved by 0.13 eV, and 39 levels by 0.12 (root mean squares; both about 9% of that gap). Those of charged added O, of two holes and of two trapped electrons moved by up to 0.5. At the same structures, 16 r²SCAN levels differed in VASP by 0.04 eV, and 47 formation energies by 0.08 (root mean squares; 3 and 6% of that gap). At 15 sites this defect's formation energy at +1 was higher there, by 0.13 eV (9%) on average, for a reason that we haven't traced. From each method's conduction edge, 27 two-electron levels of added O, and of N, F or Cl in an O's place, lay on average 0.60 eV higher in r²SCAN than in the RPA with G₀W₀'s edge, and 0.42 higher in HSE06 (20 and 14% of G₀W₀'s gap). DD-PBE0's and HISS's differed from the RPA's by 2 and 4% of it (root mean squares).", "lab_check": "No energy or level of this defect in an amorphous film was compared with a measurement, so those and their trends with composition are unchecked. In crystals, the enthalpies of making ZnCl₂, GaCl₃ and InCl₃ from their metals' oxides and Cl₂, with O₂ given off, were compared with measured ones, at 298 K and with r²SCAN's harmonic modes. HSE06's were 0.06 eV off for each Cl (a root mean square; 25% of these small enthalpies), within our bar of 0.2 eV, r²SCAN's 28%, DD-PBE0's 24% and HISS's 9%. HSE06's changes between metals were off by 12% of the measured changes, within our bar of 50%. None has dispersion, which would lower these open crystals, so errors may cancel there. HSE06's gap of amorphous InGaZnO₄ is 21% under measured ones, and DD-PBE0's and HISS's are 8 to 9% over.", "cell": {"atoms": "In28 Ga28 Zn14 O98", "side_Å": 13.07, "film's_density_g/cm³": 5.88}, "site": "cell 4, site 126 (In2Ga), an O that was chosen at random, apart from its cell's others", "that_O_in_the_perfect_film": {"its_metals_(and_how_many_O_each_has)": "Ga at 1.86 Å (5 O), In at 2.09 Å (4 O), In at 2.23 Å (5 O)", "Bader_charge_e": -1.31, "electron's_potential_energy_over_the_mean_at_O_eV": 0.43, "atoms_within_3.5_Å_of_it_xyz": "O 0.00 0.00 0.00; Ga -1.39 1.15 -0.46; In 1.68 1.06 0.63; In 0.81 -2.01 0.54; O -1.16 -2.24 1.17; O 2.58 -0.85 0.60; Ga -1.36 -0.80 2.34; O -2.35 0.45 1.49; O 0.37 -0.42 2.90; O -0.88 1.74 -2.23; O 2.20 1.86 -1.15; O -1.42 2.76 0.50; O -3.15 0.71 -1.24"}, "cell's_gap_eV": {"r²SCAN": 1.61, "HSE06": 2.73, "DD-PBE0": 3.7, "HISS": 3.65, "HSE06, relaxed": 2.79}, "calculated_static_permittivity_in_the_correction": 12.5, "charges": [{"charge": "+1", "starting_structures": "26, of which 1 went to another place or bonding", "it_is": "a chloride ion", "its_anions": [{"atom": "Cl", "its_metals_(and_how_many_O_each_has)": "Ga at 2.28 Å (3 O), In at 2.69 Å (5 O)", "Bader_charge_e": -0.65}], "from_the_chosen_site_Å": 0.93, "film's_change": {"furthest_move": "In by 1.06 Å", "move_over_0.5_Å": "1 In, 1 Zn and 1 O", "bonds_broken": "1 Zn–O", "bonds_made": "1 In–O"}, "atoms_within_3.5_Å_xyz": "Cl 0.00 0.00 0.00; Ga -1.50 1.71 0.20; In 1.17 -1.88 1.53; O -1.02 2.37 -1.50; O -0.85 -1.94 2.12; O 2.07 2.20 -0.40; O 0.78 -3.08 -0.17; O 2.82 -0.45 1.48; In 0.93 2.23 -2.17; O -2.20 0.72 2.34; O -3.21 1.06 -0.41; O -2.42 -2.01 -1.50; Ga -1.22 -0.51 3.24", "its_own_atoms'_wavenumbers_cm⁻¹": [277, 172, 112], "formation_energy_eV": {"r²SCAN": 0.75, "HSE06": 1.07, "DD-PBE0": 1.47, "HISS": 1.5, "HSE06, relaxed": 1.09}, "of_which_the_images'_correction_in_r²SCAN_eV": 0.1, "to_add_for_a_free_energy_eV": {"against": "1 bar of Cl₂ and 0.2 bar of O₂", "100 °C": -0.05}}, {"charge": "−1", "starting_structures": "46, of which 29 shared their charge with a band, or had no bond to hold it", "it_is": "a chloride ion, with two electrons trapped near it", "its_anions": [{"atom": "Cl", "its_metals_(and_how_many_O_each_has)": "In at 2.73 Å (5 O)", "Bader_charge_e": -0.72}], "trapped_electrons": {"of_the_highest_filled_level": "In with 3 O has 20% (and gains 0.58 e), Ga with 4 O has 18% (and gains 0.55 e)", "closest_of_those_metals": "In–Ga at 2.71 Å, against 3.26 in the perfect film"}, "from_the_chosen_site_Å": 3.9, "film's_change": {"furthest_move": "O by 0.67 Å", "move_over_0.5_Å": "1 O", "bonds_made": "1 In–O"}, "atoms_within_3.5_Å_xyz": "Cl 0.00 0.00 0.00; In 2.45 -1.13 -0.43; Ga -0.06 -2.52 1.13; Ga 1.09 1.59 -2.12; O 1.20 -2.79 -0.14; O 2.55 0.58 -1.58; O -1.74 -1.92 1.62; O -0.28 0.78 -3.09; O 2.79 -0.11 1.58; O 0.76 -1.84 2.69; Ga 1.61 -0.16 2.96; O 0.04 0.73 3.36; O -2.27 -1.53 -2.14", "its_own_atoms'_wavenumbers_cm⁻¹": [178, 156, 118], "trapped_electrons'_Kohn–Sham_level_from_the_conduction_edge_eV": {"r²SCAN": -0.43, "HSE06": -1.04, "DD-PBE0": -1.91, "HISS": -1.57, "HSE06, relaxed": -1.16}, "formation_energy_eV": {"r²SCAN": 2.2, "HSE06": 2.09, "DD-PBE0": 1.7, "HISS": 2.0, "HSE06, relaxed": 2.05}, "of_which_the_images'_correction_in_r²SCAN_eV": 0.12, "to_add_for_a_free_energy_eV": {"against": "1 bar of Cl₂ and 0.2 bar of O₂", "100 °C": -0.07}}], "between_the_charges'_forms_in_r²SCAN_Å": {"+1 and −1": 3.3}, "levels_from_the_conduction_edge_eV": {"(+1/−1)": {"r²SCAN": 0.72, "HSE06": 0.51, "DD-PBE0": 0.11, "HISS": 0.25, "HSE06, relaxed": 0.48}}, "stablest_of_these_charges_at_the_conduction_edge,_before_any_hop": {"r²SCAN": "+1", "HSE06": "+1", "DD-PBE0": "+1", "HISS": "+1", "HSE06, relaxed": "+1"}, "those_methods_agree_on_it": true, "notes": ["At charge −1, in r²SCAN, the highest filled level lies within 0.55 eV of the conduction edge, so in a larger cell the band may take its electrons.", "At charge −1 the ion lies 3.9 Å from its site, so that form may be better seen as an added ion near a neutral vacancy.", "In r²SCAN, HSE06, DD-PBE0, HISS and relaxed HSE06 it's a shallow donor here, unless the ion can leave its site behind, and this form at −1 is at most metastable."], "note_on_the_runs": "A run of rough relaxations has up to four, with the time of all and the steps of the longest.", "run_times": ["rough r²SCAN relaxations of a search, in our DFT code, 36 runs (168 atoms): 150 to 3,960 s each on 4 vCPUs (AMD EPYC, Intel Xeon).", "relaxations with a learned potential, and not DFT (168 atoms): 5 s on one shared H100.", "r²SCAN relaxation and single point, in our DFT code, 2 runs (168 atoms): 402 to 564 s each on 8 vCPUs (Intel Xeon).", "single points in HSE06, DD-PBE0, HISS, with the search for lower states, in our DFT code, 2 runs (168 atoms): 49 to 59 s each on one H100.", "HSE06 relaxation and single point, in our DFT code, 2 runs (168 atoms): 32 to 44 s each on one H100.", "r²SCAN force constants by finite differences, in our DFT code, 3 runs (168 atoms): 262 to 908 s each on 8 vCPUs (AMD EPYC, Intel Xeon).", "the molecule Cl₂ in each method, with its modes, in our DFT code (2 atoms): 482 s on 8 vCPUs (Intel Xeon).", "the molecule O₂ in each method, in our DFT code (2 atoms): 53 s on one H100.", "rough r²SCAN relaxations of a search, in our DFT code (168 atoms): 49 s on 8 vCPUs (AMD EPYC).", "r²SCAN relaxation and single point, in our DFT code (168 atoms): 19 s on one H200.", "single points in HSE06, DD-PBE0, HISS, with the search for lower states, in our DFT code (168 atoms): 63 s on one H200.", "HSE06 relaxation and single point, in our DFT code (168 atoms): 26 s on one H200.", "single points in r²SCAN, HSE06, DD-PBE0, HISS, with the search for lower states, in our DFT code (168 atoms): 133 s on one H200.", "single points in HSE06, with the search for lower states, in our DFT code (168 atoms): 43 s on one H200."]}